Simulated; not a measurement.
{"subject": "Segregation of P in place of Al to the Σ3 (111)[1-10] symmetric tilt boundary of IrAl (CsCl type)", "series": ["Guests in place of Al at the Σ3 (111)[1-10] symmetric tilt boundary of IrAl (CsCl type), in which the guest changes", "P in place of Al at the grain boundaries of IrAl (CsCl type), in which the boundary changes"], "method": "Plane-wave PAW r²SCAN, at a cutoff of 570 eV, with no spin–orbit coupling, zero-point energy or entropy. The periodic cell has 128 sites and one guest for every 0.62 nm² of the boundary, 8.5 Å from its images. Its size is fixed, and its second boundary, whose atoms are held, is 14.5 Å away. The learned potential PET-MAD proposed forms at the boundary from 24 starts. r²SCAN relaxed 2 of those forms, mostly the likeliest to be lowest. The perfect crystal, in a cell of 128 sites, was searched likewise. Throughout, the perfect crystal included, the guest replaces one Al atom. It may prefer another sort of site, which isn't compared here. A guest beside a vacancy wasn't tried, and a large one may lie lower there. Relaxations ran to 0.015 eV/Å, looser than the program's default, on 6 k-points with a Gaussian smearing of 0.25 eV. Each energy is a single point on 32 k-points, at a smearing of 0.15 eV, with a search for lower electronic states, extrapolated to no smearing. In those the program solves a few k-points and interpolates to the rest, which isn't its default, and the search's trials take a coarser mesh. The other cells' meshes are about as dense. The other methods are such single points on r²SCAN's lowest structures, scaled to their own volume of IrAl: PBEsol (330 eV, lengths × 0.9984) and RPBE (330 eV, lengths × 1.0128). Neighbours are an element's atoms up to 1.25 times as far as its nearest. A segregation energy is a form's energy less that of the guest's lowest form in the perfect crystal, so a negative one means that the boundary binds it. Whether the guest would dissolve or precipitate isn't tested.", "known_errors": "In our tests on 6 cases in conducting compounds, twice the area moved the lowest segregation energy by 0.03 eV on average (3% of the mean size, and at most 0.05 eV), and the change in the work of separation by 0.02 eV on average (2% of the mean size, and at most 0.03 eV). Harder searches on other potentials found a form over 0.05 eV lower, in the bulk or at the boundary, in 1 of 20 random cases, and on the faces in 1 of 20. The wider cells were of NiAl, RuAl and TiN, the searches were in those, ZrN and TaN, and neither had a silicide or an antisite. Perfect IrAl is barely stable against vacancies, and in r²SCAN slightly unstable. ", "lab_check": "Too few measurements could be compared to pass or fail our segregation energies in conducting compounds. Against the only one, a loosely measured free energy in NiAl, r²SCAN bound the guest too strongly, by 438% of the measured size.", "clean_boundary": {"method": "r²SCAN", "crystal": "CsCl type", "sigma": 3, "disorientation_deg": 60.0, "energy_J_m2": 1.556, "excess_volume_A": 0.63, "work_of_separation_J_m2": 3.53, "roomiest_hole_radius_A": 2.11, "roomiest_hole_radius_in_the_bulk_A": 1.67, "repeat_in_coincidence_cells": 1, "found_by": "A search of 949 trials on interatomic potentials, ranked by the learned PET-MAD, varied the grains' slide, the boundary's number of atoms and its repeat, at the crystal's composition. r²SCAN relaxed the lowest candidates, and this is the lowest of those that ended soundly, or the simplest that ties with it."}, "in_the_perfect_crystal": [{"form": "in place of Al", "r²SCAN": {"site_without_the_guest": {"neighbours": "8 Ir at a mean 2.59 Å and 6 Al at a mean 2.99 Å", "Voronoi_volume_A3": 13.4}, "guest_to_neighbours_A": {"Ir": [2.55, 2.55, 2.55, 2.55, 2.55, 2.55, 2.55, 2.55], "Al": [3.03, 3.03, 3.03, 3.03, 3.03, 3.03]}, "guest_Voronoi_volume_A3": 13.1, "largest_move_of_the_host_A": 0.04, "guest_Bader_charge_e": 0.1}}], "at_the_boundary": [{"form": "in place of Al, 2.0 Å from the plane (the tightest site)", "such_places_per_nm2": 12.88, "r²SCAN": {"site_without_the_guest": {"neighbours": "7 Ir at a mean 2.61 Å and 6 Al at a mean 3.09 Å", "Voronoi_volume_A3": 15.2}, "guest_off_that_site_A": 0.46, "guest_to_neighbours_A": {"Ir": [2.24, 2.24, 2.24], "Al": [2.98, 2.98, 2.98, 3.38, 3.38, 3.38, 3.48]}, "guest_Voronoi_volume_A3": 14.9, "largest_move_of_the_host_A": 0.22, "guest_Bader_charge_e": 0.21, "segregation_energy_eV": -2.35}}, {"form": "in place of Al, on the plane (the roomiest site)", "such_places_per_nm2": 6.44, "r²SCAN": {"site_without_the_guest": {"neighbours": "8 Ir at a mean 2.81 Å and 6 Al at a mean 3.13 Å", "Voronoi_volume_A3": 17.4}, "guest_off_that_site_A": 0.58, "guest_to_neighbours_A": {"Ir": [2.43, 2.45, 2.49, 2.5, 2.59], "Al": [2.85, 2.85, 3.13, 3.31, 3.32]}, "guest_Voronoi_volume_A3": 16.5, "largest_move_of_the_host_A": 0.34, "guest_Bader_charge_e": -0.03, "segregation_energy_eV": -1.67}}], "lowest_form": {"segregation_energy_eV": {"r²SCAN": -2.35, "PBEsol": -1.9, "RPBE": -1.86}, "agreement": "The methods agree on the sign. In r²SCAN, PBEsol and RPBE the boundary binds the guest. They span 0.49 eV, or 21% of the largest."}, "cohesion": {"method": "The cell is parted at the weakest cut that was found for the clean boundary (others may be as weak) by 13 Å of vacuum, with a dipole correction, and relaxed. The change in the work of separation is the guest's energy on the faces less that in its lowest form at the boundary (Rice and Wang's measure), so a positive one strengthens it and a negative one embrittles it. This is ideal brittle parting, with no plasticity, and it matters only as far as the guest gathers there. r²SCAN relaxed 2 of the potential's forms on the faces.", "lab_check": "Too few measurements could be compared to pass or fail our changes to cohesion in conducting compounds. r²SCAN had the right sign for 0 of 2 guests that mechanical tests find to strengthen NiAl's boundaries, or for 2 of 2 with the guest left where the cut finds it. No other compound was checked.", "doubts": ["Some of these results are doubtful; see the notes after them."], "with_the_guest_in_its_lowest_form_on_or_just_under_either_face": {"form": "in place of Al, 0.3 Å beyond the outermost plane of a face that ends in Ir", "r²SCAN": {"site_without_the_guest": {"neighbours": "7 Ir at a mean 2.59 Å and 3 Al at a mean 3.04 Å"}, "guest_off_that_site_A": 0.88, "guest_to_neighbours_A": {"Ir": [2.23, 2.23, 2.23]}, "largest_move_of_the_host_A": 0.24, "guest_Bader_charge_e": 0.24, "change_in_work_function_eV": 0.11, "segregation_energy_eV": -4.3}, "change_in_work_of_separation_eV_per_guest": {"r²SCAN": -1.95, "PBEsol": -1.71, "RPBE": -1.71}, "at_this_coverage": {"r²SCAN": {"J_m2": -0.5, "percent_of_the_clean_work": -14.3}}, "agreement": "The methods agree on the sign. In r²SCAN, PBEsol and RPBE it lowers the work of separation of the boundary. They span 0.24 eV, or 12% of the largest."}, "with_the_guest_left_where_that_cut_finds_it": "the same form", "notes_on_the_results": {"doubts": ["So its faces are metastable, and the value of a guest that disturbs them is unsure by up to about 0.3 eV."]}}, "structure": {"about": "The lowest form at the boundary, relaxed in r²SCAN, in Å, from the guest outwards. The boundary is normal to z.", "cell": [[8.467, 0.0, 0.0], [4.234, 7.333, 0.0], [0.0, 0.0, 28.918]], "atoms": "P 0.00 0.00 0.00; Ir -1.94 -1.12 0.16; Ir 0.00 2.24 0.16; Ir 1.94 -1.12 0.16; Ir 2.11 1.22 -1.52; Ir 0.00 -2.44 -1.52; Ir -2.12 1.22 -1.53; Al 2.18 1.26 1.60; Al -2.18 1.26 1.60; Al 0.01 -2.52 1.60; Ir 0.00 0.00 -3.21; Al 2.12 -1.23 -2.32; Al 0.00 2.45 -2.32; Al -2.13 -1.23 -2.32; Al 0.00 0.00 3.48; Ir 0.00 2.47 2.79; Ir 2.14 -1.24 2.79; Ir -2.14 -1.24 2.79; Al 4.23 0.01 -0.47; Al 2.12 3.66 -0.47; Al 2.11 1.22 -4.01; Al 0.00 -2.44 -4.01; Al -2.12 1.22 -4.01; Ir 4.23 2.44 0.22; Ir -4.23 -2.44 -1.32; Ir 2.12 1.22 4.47; Ir -2.12 1.22 4.47; Ir 0.00 -2.44 4.47; Al -4.24 -2.45 1.51; Ir -2.13 -3.66 -3.16; Ir -4.24 -0.01 -3.16; Al 4.23 2.44 -2.28; Ir 2.12 -1.23 -4.89; Ir 0.00 2.46 -4.89; Al -4.24 -0.02 3.47; Al -2.13 -3.66 3.47; Ir -2.13 -1.23 -4.89; Ir 4.23 2.44 2.83; Al 0.00 0.00 -5.73; Al 0.00 2.44 5.29; Al 2.11 -1.22 5.29; Al -2.12 -1.22 5.29; Ir 0.00 0.00 6.17; Al -4.24 -2.44 -3.96; Ir -4.23 -2.44 4.49; Ir 4.23 2.44 -4.88; Ir 2.11 1.22 -6.59; Ir 0.00 -2.45 -6.59; Ir -2.12 1.22 -6.59; Al 4.23 0.00 -5.74; Al -2.12 -3.67 -5.74; Al 4.23 2.44 5.31; Al 6.34 3.66 -0.46; Al 2.11 1.22 7.00; Al -2.12 1.22 7.00; Al 0.00 -2.45 7.00; Ir 2.12 3.66 6.17; Ir 4.23 0.00 6.17; Al 2.11 -1.22 -7.48; Al 0.00 2.44 -7.48; Al -2.12 -1.22 -7.48; Ir -6.34 -3.66 -3.17; Al -6.34 -3.66 3.47; Ir -4.24 -2.45 -6.59; Ir 0.00 2.44 7.88; Ir 2.11 -1.22 7.88; Ir -2.12 -1.22 7.88; Ir 0.00 0.00 -8.30; Al -4.24 -2.45 7.00; Al 0.00 0.00 8.74; Al 4.23 2.44 -7.47; Ir 4.23 2.44 7.89; Al 6.35 3.67 -5.74; Ir 4.23 0.00 -8.30; Ir 2.11 3.66 -8.30; Al 2.11 1.22 -9.18; Al 0.00 -2.45 -9.18; Al -2.12 1.22 -9.18; Ir 6.35 3.66 6.17; Al 2.11 3.66 8.74; Al 4.23 0.00 8.74; Ir 2.11 1.22 9.59; Ir -2.12 1.22 9.59; Ir 0.00 -2.45 9.59; Ir 2.11 -1.22 -10.00; Ir -0.01 2.44 -10.00; Ir -2.12 -1.22 -9.99; Al -4.24 -2.45 -9.18; Al 0.00 2.44 10.47; Al 2.11 -1.22 10.47; Al -2.12 -1.22 10.47; Ir -4.24 -2.45 9.59; Al -0.01 0.00 -11.00; Ir 6.34 3.66 -8.31; Ir 4.23 2.44 -10.00; Ir 0.00 0.00 11.30; Al 6.35 3.66 8.74; Al 4.23 2.44 10.47; Al 4.23 0.00 -11.00; Al 2.11 3.66 -11.00; Ir 2.11 1.22 -11.67; Ir -0.01 -2.45 -11.67; Ir -2.12 1.22 -11.67; Ir 2.11 3.66 11.30; Ir 4.23 0.00 11.30; Al 2.11 1.22 12.18; Al -2.12 1.22 12.18; Al 0.00 -2.45 12.18; Ir -4.24 -2.45 -11.67; Al -4.24 -2.45 12.18; Al 0.00 2.44 -12.96; Al 2.11 -1.22 -12.96; Al -2.12 -1.22 -12.96; Al 6.35 3.66 -11.00; Ir 2.11 -1.23 12.99; Ir -0.01 2.44 12.99; Ir -2.12 -1.23 12.99; Ir 6.35 3.66 11.30; Al 4.23 2.44 -12.96; Ir 4.23 2.44 12.99; Al -0.01 0.00 14.00; Ir 2.11 1.22 -14.25; Ir -0.01 -2.45 -14.25; Ir -2.12 1.22 -14.25; Al 4.23 0.00 14.00; Al 2.11 3.66 14.00; Ir -4.24 -2.45 -14.25; Al 6.35 3.66 14.00"}, "run_times": ["relaxations with the learned potential PET-MAD, which propose the guest's sites, 3 runs (128 atoms): 35 to 93 s each on 16 vCPUs (AMD EPYC).", "r²SCAN relaxation, 6 runs (128 atoms): 139 to 494 s each on 8 vCPUs (AMD EPYC).", "r²SCAN single point, with a search for lower electronic states, in the DFT code, 2 runs (128 atoms): 34 to 38 s each on one H200.", "r²SCAN single point, with a search for lower electronic states, in the DFT code, 4 runs (128 atoms): 346 to 1,702 s each on 16 vCPUs (AMD EPYC, Intel Xeon).", "PBEsol stresses of the perfect crystal, for its lattice, in the DFT code (2 atoms): 8 s on 16 vCPUs (AMD EPYC).", "PBEsol single point, with a search for lower electronic states, in the DFT code (128 atoms): 179 s on 16 vCPUs (Intel Xeon).", "PBEsol single point, with a search for lower electronic states, in the DFT code, 4 runs (128 atoms): 16 to 24 s each on one H200.", "RPBE stresses of the perfect crystal, for its lattice, in the DFT code (2 atoms): 8 s on 16 vCPUs (AMD EPYC).", "RPBE single point, with a search for lower electronic states, in the DFT code (128 atoms): 110 s on 16 vCPUs (AMD EPYC).", "RPBE single point, with a search for lower electronic states, in the DFT code, 4 runs (128 atoms): 21 to 29 s each on one H200.", "PBEsol single point, with a search for lower electronic states, in the DFT code (128 atoms): 19 s on one H100.", "RPBE single point, with a search for lower electronic states, in the DFT code (128 atoms): 17 s on one H100.", "r²SCAN relaxation (128 atoms): 13 s on one H100.", "r²SCAN relaxation, 2 runs (128 atoms): 12 to 15 s each on one H200.", "r²SCAN relaxation (128 atoms): 278 s on 16 vCPUs (AMD EPYC).", "r²SCAN single point, with a search for lower electronic states, in the DFT code (128 atoms): 57 s on one H100."]}